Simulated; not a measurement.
{"formula": "ZnCo2O4", "space_group": "Fd-3m", "property": "the optical frequencies, with the atoms that move in each", "method": {"name": "lattice dynamics at Γ, starting from the crystal as relaxed in RPBE", "program": "our DFT code", "run_in": "RPBE", "as_run": ["Our DFT code calculated the vibrations at Γ by perturbation theory in RPBE, for the relaxed crystal."], "in_general": "The harmonic frequencies at the zone centre of the primitive cell are calculated in the ground state's own method and magnetic order, for a metal or an insulator. They leave out the longitudinal shift, anharmonicity and the rest of the zone, so they can't show that a crystal is stable. Against 15 or more crystals' measurements, r²SCAN's and HSE06's highest frequency was typically 2 or 3% off, more if soft. Our DFT code gives the force constants, or VASP the forces on displaced atoms, from which our own scripts take them. The scripts impose the crystal's symmetry and the acoustic sum rule, and find the modes."}, "notes": ["Our DFT code calculated the vibrations at Γ by perturbation theory in RPBE, for the relaxed crystal."], "structure": {"origin_choice": 2, "cell": {"a": 8.232}, "sites": [["Zn", "8a", 0.125, 0.125, 0.125], ["Co", "16d", 0.5, 0.5, 0.5], ["O", "32e", 0.2649, 0.2649, 0.2649]], "relaxed_in": "RPBE", "starting_structure": "a calculated one from the Materials Project"}, "values": {"lowest_optical_vibration_at_Γ_in_cm⁻¹": 166, "highest_vibration_at_Γ_without_the_longitudinal_shift_in_cm⁻¹": 654}, "notes_on_the_results": {"notes": ["Optical vibrations at Γ in cm⁻¹, each with the element that has the largest share of its kinetic energy: 166 (×3, 95% Zn), 183 (×3, 66% Zn), 232 (×3, 78% Co), 342 (×2, 99% Co), 361 (×3, 85% Co), 410 (×3, 100% O), 436 (×2, 100% O), 440 (100% Co), 471 (×3, 78% O), 473 (×3, 96% O), 488 (×2, 99% O), 527 (×3, 70% O), 565 (×3, 99% O), 591 (×3, 87% O), 633 (100% O), 654 (100% O). In a polar crystal these are the transverse frequencies.", "Each element's frequency in cm⁻¹, if one of its atoms moved in every primitive cell, all in step, with the other atoms held, as a root mean square over sites and directions: Zn 191, Co 346 and O 495. The root mean square of all the frequencies at Γ, with the three acoustic ones as zero, is 423 cm⁻¹."]}, "run_times": {"this_calculation": ["Our DFT code, RPBE DFPT Γ-point phonons with their ground state (14 atoms, 7×7×7 k-mesh): 95 s on 16 vCPUs (AMD EPYC)."]}}